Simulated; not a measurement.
{"formula": "LiHoF4", "space_group": "I4_1/a", "property": "effective masses", "method": {"name": "r²SCAN without spin–orbit coupling or phonons, as the bare bands' conductivity masses, averaged over each edge's carriers at 300 K", "program": "Our DFT code and BoltzTraP2 26.3.1"}, "notes": ["A carrier's mass is the harmonic mean over directions.", "The distance to the next band is the least at one k-point, among the states within 0.1 eV of the edge.", "Real 4f levels, which are left out, can lie within the gap, and then take the place of a band edge.", "Coordinates of k are in the reciprocal axes of the conventional cell.", "The remaining notes are on the crystal's structure and ground state.", "Ho is calculated as trivalent, with its 4f electrons held in the core, so their moment and levels are left out. Its PAW file is pslibrary's, regenerated with an added f projector that was set by agreement with VASP.", "The gap in r²SCAN is usually too narrow, but the 4f levels that are left out, above all Pr's and Tb's, can really lie inside a wide gap, and make the real one narrower still."], "caution": "Some of these results are doubtful; see the notes after them.", "structure": {"origin_choice": 2, "cell": {"a": 5.135, "c": 10.622}, "sites": [["Li", "4a", 0, 0.25, 0.125], ["Ho", "4b", 0, 0.25, 0.625], ["F", "16f", 0.1648, 0.0317, 0.7939]], "relaxed_in": "r²SCAN", "starting_structure": "a calculated one, made by putting other elements into a structure from the Materials Project or the Crystallography Open Database and relaxing it with the learned potential PET-OMat"}, "values": {"electron_mass_mₑ": 0.6, "electron_masses_by_direction_mₑ": {"in the ab plane": 0.58, "along c": 0.64}, "electron_density_of_states_mass_mₑ": 0.59, "effective_density_of_conduction_states_at_300_K_per_cm3": 1.1e+19, "conduction_bottom_at": "Γ", "distance_to_the_next_conduction_band_eV": 0.44, "hole_mass_mₑ": 10, "hole_masses_by_direction_mₑ": {"in the ab plane": 15, "along c": 6.5}, "hole_density_of_states_mass_mₑ": 22, "effective_density_of_valence_states_at_300_K_per_cm3": 2.5e+21, "valence_top_at": "zone-boundary point k = (0, 0, 1)", "distance_to_the_next_valence_band_eV": 0.0}, "ground_state": {"method": "r²SCAN", "program": "our DFT code", "energy_above_hull_meV_per_atom": 0, "magnetic_order_without_4f_moments": "none"}, "notes_on_the_results": {"notes": ["Two bands meet at the valence top, to within 5 meV.", "HSE06 puts the valence top at Γ, so the holes' masses may differ from these."], "on_the_method": {"known_error": "We have no test on bands as narrow as its holes', whose masses depend strongly on the functional, and whose real carriers often hop as small polarons."}}, "run_times": {"this_property": ["Our DFT code, r²SCAN single point with band energies, 2 runs (12 atoms, 75 k-points): 4 s (bands at 1 k-point) and 9 s (bands at 67 k-points) on 4 vCPUs (Intel Xeon).", "Our DFT code, r²SCAN single point with band energies, 4 runs (12 atoms, 75 k-points): from 10 s (bands at 295 k-points) to 19 s (bands at 320 k-points) on 16 vCPUs (Intel Xeon), summing to 49 s.", "BoltzTraP2, band interpolation and Boltzmann transport (12 atoms, 7 bands, 463 irreducible k-points): 6 s on 4 vCPUs (AMD EPYC).", "Together these used 14 vCPU-minutes."]}}